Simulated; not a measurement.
{"formula": "Sr2Pd4Sn3Si", "space_group": "P-4m2", "property": "relaxed structure and formation energy", "method": {"name": "r²SCAN", "program": "dft", "known_error": "On alloys and other crystals with few anions or none in our tests, it missed measured formation enthalpies by 0.05 eV per atom and volumes by 1.5% on average. Its competing phases and elements may have used any of our builds. Put on one zero, their energies agreed within 0.13 meV per atom in nine of ten, but about one magnetic run in fifty ended in another state."}, "notes": ["A learned potential took the relaxation's first steps, and DFT finished it. No distortion of lower symmetry was looked for, except any that an order of spins or orbitals brings, so the crystal may be unstable against one.", "The values with spin–orbit coupling rest on a further run, with no atom moved. All the others leave it out.", "The hull is built from a list of measured and predicted phases of these elements, in the same method. Most of those were relaxed by a learned potential and then loosely by DFT, which in a few left the potential's cell as it was.", "In our tests the cohesive energies of 22 transition metals missed by 0.4 eV per atom on average, and a compound carries its elements' errors in proportion.", "The states at the Fermi level are averaged over about 0.1 eV.", "A label such as Pd1 counts that element's sites, in the structure's order.", "Our list of phases has no other structure of this formula, so none was compared.", "r²SCAN puts grey tin, the reference for Sn, about 0.1 eV per atom too far below white tin, the metal (against the real difference in Mehl et al., arXiv:2010.07168). So a metal's formation energy can be about 0.1 eV too high for each Sn atom, as our fit to measured intermetallics also finds, with a wide scatter. That changes its energy above the hull only where elemental Sn is a competing phase."], "structure": {"cell": {"a": 4.56, "c": 10.67}, "sites": [["Sr", "2g", 0, 0.5, 0.2544], ["Pd", "1a", 0, 0, 0], ["Pd", "1b", 0.5, 0.5, 0], ["Pd", "2g", 0, 0.5, 0.6179], ["Sn", "1c", 0.5, 0.5, 0.5], ["Sn", "2g", 0, 0.5, 0.872], ["Si", "1d", 0, 0, 0.5]], "relaxed_in": "r²SCAN", "before_relaxation": {"source": "a calculated one from the Alexandria database", "space_group": "P-4m2", "cell": {"a": 4.544, "c": 10.962}, "sites": [["Sr", "2g", 0, 0.5, 0.2578], ["Pd", "1a", 0, 0, 0], ["Pd", "1b", 0.5, 0.5, 0], ["Pd", "2g", 0, 0.5, 0.621], ["Sn", "1c", 0.5, 0.5, 0.5], ["Sn", "2g", 0, 0.5, 0.8696], ["Si", "1d", 0, 0, 0.5]]}}, "values": {"formation_energy_eV_per_atom": -0.697, "energy_above_hull_meV_per_atom": 57, "cohesive_energy_eV_per_atom": 4.14, "band_gap_eV": 0.0, "states_at_fermi_level_per_eV_per_atom": 0.45, "unenhanced_sommerfeld_coefficient_mJ_per_K2_per_mol_of_atoms": 1.06, "density_g_per_cm3": 7.37, "volume_Å3_per_atom": 22.19, "magnetic_order": "none", "formation_energy_with_spin_orbit_eV_per_atom": -0.693, "band_gap_with_spin_orbit_eV": 0.0, "states_at_fermi_level_with_spin_orbit_per_eV_per_atom": 0.45, "dimensions_of_bonding": 3, "is_polar": false, "nearest_neighbours_Å": {"Pd–Si": 2.6, "Pd–Sn": 2.6, "Sr–Sn": 3.47}, "neighbours": {"Sr": "6 Sn (2 at 3.47 and 4 at 3.50 Å), 2 Si at 3.47 Å and 8 Pd (4 at 3.50 and 4 at 3.55 Å) [1 more Sn at 4.08 Å]", "Pd1 and Pd2": "4 Sn at 2.66 Å, 4 Pd at 3.22 Å and 4 Sr at 3.55 Å", "Pd3": "3 Sn (2 at 2.60 and 1 at 2.71 Å), 2 Si at 2.60 Å and 4 Sr at 3.50 Å", "Sn1": "4 Pd at 2.60 Å, 4 Si at 3.22 Å and 4 Sr at 3.47 Å", "Sn2": "5 Pd (4 at 2.66 and 1 at 2.71 Å) and 4 Sr at 3.50 Å [1 more Sr at 4.08 Å]", "Si": "4 Pd at 2.60 Å, 4 Sn at 3.22 Å and 4 Sr at 3.47 Å"}, "lowest_mixture_of_other_formulas": [{"formula": "SrPd2Sn2", "space_group": "P2_1/m", "share_of_atoms": 0.5, "formation_energy_eV_per_atom": -0.747, "structure_is_from": "OQMD"}, {"formula": "SrPd2SnSi", "space_group": "P4/nmm", "share_of_atoms": 0.5, "formation_energy_eV_per_atom": -0.76, "structure_is_by_analogy": true}], "energy_above_that_mixture_meV_per_atom": 57}, "notes_on_the_results": {"notes": ["The formation energy is relative to fcc Sr (ferromagnetic in r²SCAN, unlike the real metal; the moments lower that metal by about 8 meV per Sr atom), fcc Pd (ferromagnetic in r²SCAN, unlike the real metal; the moments lower that metal by about 10 meV per Pd atom), grey Sn and diamond Si.", "No lower state came from starting with parallel or opposed spins."]}, "run_times": {"relaxation_and_ground_state": ["The learned potential PET-MAD, first guess at the structure, which DFT may not use (10 atoms): 13 s on 4 vCPUs (AMD EPYC).", "r²SCAN single point, 8 runs: from 15 s (10 atoms, 144 k-points, light settings) to 43 s (20 atoms, 72 k-points, spin-polarised, light settings) on 4 vCPUs (AMD EPYC), summing to 3.2 min.", "r²SCAN single point, 2 runs (20 atoms, 72 k-points, spin-polarised, light settings): 26 to 29 s each on 16 vCPUs (AMD EPYC).", "r²SCAN relaxation (10 atoms, 192 k-points, 5 steps): 16 s on 16 vCPUs (AMD EPYC).", "r²SCAN single point with band energies (10 atoms, 196 k-points, bands at 121 k-points): 15 s on 16 vCPUs (AMD EPYC).", "r²SCAN single point with density of states (10 atoms, 147 k-points, 1,176-point k-mesh for the density of states): 12 s on 16 vCPUs (AMD EPYC).", "r²SCAN+SOC single point with density of states (10 atoms, 147 k-points, 1,176-point k-mesh for the density of states): 60 s on 16 vCPUs (AMD EPYC).", "Together these used 56 vCPU-minutes."]}}